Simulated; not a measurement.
{"formula": "Ni3Pt", "space_group": "Pm-3m", "property": "shifts of the vibrations at Γ with pressure", "method": {"name": "harmonic modes at Γ, from force constants by displacements in r²SCAN, in cells with 2% less and more volume, with the shape and atoms relaxed, in the same magnetic order", "program": "The DFT code, with our own scripts for the modes and their slopes", "known_error": "In our only test on a metal, Sb, the slope was nearly twice the measured one, while in 14 insulators without moments, half of 62 measured slopes, all under 10 cm⁻¹ per GPa, were met within 0.4."}, "notes": ["A Grüneisen parameter is −d ln ν/d ln V, and a slope is that times the frequency over the bulk modulus, both at zero pressure and 0 K.", "In our tests, two codes' Grüneisen parameters differed by up to 0.15 for lines above 170 cm⁻¹, and mostly by up to 0.4 for those from 90 to 150, and none under 90 was compared. For a line near 90 cm⁻¹ that pressure softens fast, they were −5.9 and −4.4.", "The k-points can move a metal's low modes far: in our tests a denser mesh raised one by half in one metal, and made a large imaginary one real in another.", "The values leave out spin–orbit coupling.", "The remaining notes are on the crystal's structure and ground state.", "r²SCAN can give a metal moments that are too large, or that the real one lacks, and can choose the wrong order."], "caution": "Some of these results are doubtful; see the notes after them.", "structure": {"cell": {"a": 3.623}, "sites": [["Ni", "3c", 0, 0.5, 0.5], ["Pt", "1a", 0, 0, 0]], "relaxed_in": "r²SCAN", "starting_structure": "a calculated one from the Materials Project"}, "values": {"highest_mode_slope_cm-1_per_GPa": 2.8, "highest_mode_gruneisen_parameter": 2.38, "least_gruneisen_parameter_of_modes_from_50_cm-1": 2.1, "modes": [{"frequency_cm-1": 153, "symmetry": "T1u", "allowed_in": "infrared", "gruneisen_parameter": 2.1, "slope_cm-1_per_GPa": 1.4, "kinetic_energy_and_motion": "Ni 71%, Pt 29%"}, {"frequency_cm-1": 219, "symmetry": "T2u", "allowed_in": "neither Raman nor infrared", "gruneisen_parameter": 2.2, "slope_cm-1_per_GPa": 2.1, "kinetic_energy_and_motion": "Ni 100%"}, {"frequency_cm-1": 259, "symmetry": "T1u", "allowed_in": "infrared", "gruneisen_parameter": 2.38, "slope_cm-1_per_GPa": 2.8, "kinetic_energy_and_motion": "Ni 81%, Pt 19%"}], "bulk_modulus_GPa": 224}, "ground_state": {"method": "r²SCAN", "program": "dft", "energy_above_hull_meV_per_atom": 0, "magnetic_order": "ferromagnetic"}, "notes_on_the_results": {"notes": ["If it's really a metal, free electrons largely hide the infrared lines.", "Its harmonic spectrum, by frozen waves, has a mode of 119i cm⁻¹ at M, so the crystal may distort at 0 K, and all of this is for the undistorted structure. r²SCAN can invent an imaginary mode in a magnetic metal: in our test it gave a stable ferromagnet (hcp Co) a large one, in two programs."]}, "run_times": {"this_property": ["r²SCAN relaxation in a fixed cell, 3 runs (4 atoms, 4,394 k-points, spin-polarised, 1 step): 10 to 17 s each on 16 vCPUs, summing to 37 s.", "r²SCAN finite-difference Γ-point phonons with their ground state, 3 runs (4 atoms, 4,394 k-points, spin-polarised): 72 s to 2.1 min each on 16 vCPUs (AMD EPYC), summing to 4.8 min.", "Together these used 87 vCPU-minutes."]}}